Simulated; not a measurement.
{"formula": "ScMg2Ga6", "space_group": "P6/mmm", "property": "relaxed structure and formation energy", "method": {"name": "r²SCAN", "program": "dft", "known_error": "On alloys and other crystals with few anions or none in our tests, it missed measured formation enthalpies by 0.05 eV per atom and volumes by 1.5% on average. Its competing phases and elements may have used any of our builds. Put on one zero, their energies agreed within 0.13 meV per atom in nine of ten, but about one magnetic run in fifty ended in another state."}, "notes": ["A learned potential took the relaxation's first steps, and DFT finished it. No distortion of lower symmetry was looked for, except any that an order of spins or orbitals brings, so the crystal may be unstable against one.", "The hull is built from a list of measured and predicted phases of these elements, in the same method. Most of those were relaxed by a learned potential and then loosely by DFT, which in a few left the potential's cell as it was.", "In our tests the cohesive energies of 22 transition metals missed by 0.4 eV per atom on average, and a compound carries its elements' errors in proportion.", "The states at the Fermi level are averaged over about 0.1 eV.", "The formation energy is relative to hcp Sc (ferromagnetic in r²SCAN, unlike the real metal; the moments lower that metal by about 40 meV per Sc atom), hcp Mg and α-Ga.", "Our list of phases has no other structure of this formula, so none was compared."], "structure": {"cell": {"a": 7.659, "c": 3.147}, "sites": [["Sc", "1a", 0, 0, 0], ["Mg", "2c", "1/3", "2/3", 0], ["Ga", "6k", 0.3338, 0, 0.5]], "relaxed_in": "r²SCAN", "before_relaxation": {"source": "a calculated one from the Alexandria database", "space_group": "P6/mmm", "cell": {"a": 7.697, "c": 3.222}, "sites": [["Sc", "1a", 0, 0, 0], ["Mg", "2c", "1/3", "2/3", 0], ["Ga", "6k", 0.3337, 0, 0.5]]}}, "values": {"formation_energy_eV_per_atom": -0.253, "energy_above_hull_meV_per_atom": 63, "cohesive_energy_eV_per_atom": 2.97, "band_gap_eV": 0.0, "states_at_fermi_level_per_eV_per_atom": 0.34, "unenhanced_sommerfeld_coefficient_mJ_per_K2_per_mol_of_atoms": 0.79, "density_g_per_cm3": 5.32, "volume_Å3_per_atom": 17.76, "magnetic_order": "none", "dimensions_of_bonding": 3, "is_polar": false, "nearest_neighbours_Å": {"Ga–Ga": 2.55, "Mg–Ga": 3.0, "Sc–Ga": 3.0}, "neighbours": {"Sc": "12 Ga at 3.00 Å and 2 Sc at 3.15 Å", "Mg": "12 Ga at 3.00 Å and 2 Mg at 3.15 Å", "Ga": "5 Ga (1 at 2.55, 2 at 2.56 and 2 at 3.15 Å), 4 Mg at 3.00 Å and 2 Sc at 3.00 Å"}, "lowest_mixture_of_other_formulas": [{"formula": "ScGa3", "space_group": "Pm-3m", "share_of_atoms": 0.444, "formation_energy_eV_per_atom": -0.513, "structure_is_from": "the Materials Project"}, {"formula": "MgGa2", "space_group": "P6_3/mmc", "share_of_atoms": 0.333, "formation_energy_eV_per_atom": -0.149, "structure_is_from": "the Materials Project"}, {"formula": "MgGa", "space_group": "Cmcm", "share_of_atoms": 0.222, "formation_energy_eV_per_atom": -0.173, "structure_is_by_analogy": true}], "energy_above_that_mixture_meV_per_atom": 63}, "notes_on_the_results": {"notes": ["No lower state came from starting with parallel or opposed spins. The first, coarse run had moments, which died in the relaxation."]}, "run_times": {"relaxation_and_ground_state": ["The learned potential PET-MAD, first guess at the structure, which DFT may not use (9 atoms): 15 s on 4 vCPUs (AMD EPYC).", "r²SCAN single point, 9 runs: from 6 s (9 atoms, 275 k-points, light settings) to 14 s (18 atoms, 150 k-points, spin-polarised, light settings) on 4 vCPUs (AMD EPYC), summing to 95 s.", "r²SCAN single point, 2 runs (18 atoms, spin-polarised, light settings): 12 s (198 k-points) and 13 s (216 k-points) on 16 vCPUs (AMD EPYC).", "r²SCAN relaxation, 3 runs (9 atoms): from 11 s (784 k-points, 6 steps) to 19 s (300 k-points, spin-polarised, 7 steps) on 16 vCPUs (AMD EPYC), summing to 49 s.", "r²SCAN single point with band energies (9 atoms, 325 k-points, bands at 152 k-points): 7 s on 16 vCPUs (AMD EPYC).", "Together these used 29 vCPU-minutes."]}}